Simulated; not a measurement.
{"formula": "Pd5Bi3", "space_group": "Cmcm", "property": "relaxed structure and formation energy", "method": {"name": "r²SCAN", "program": "dft", "known_error": "On compounds other than oxides and halides in our tests, it missed measured formation enthalpies by 0.06 eV per atom and volumes by 1.6% on average. Its competing phases and elements may have used any of our builds. Put on one zero, their energies agreed within 0.13 meV per atom in nine of ten, but about one magnetic run in fifty ended in another state."}, "notes": ["A learned potential took the relaxation's first steps, and DFT finished it. No distortion of lower symmetry was looked for, except any that an order of spins or orbitals brings, so the crystal may be unstable against one.", "The values with spin–orbit coupling rest on a further run, with no atom moved. All the others leave it out. In our tests on four compounds of Pb, formation energies lay 0.12 eV per atom below measured enthalpies on average without the coupling, and 0.03 below with it.", "The hull is built from a list of measured and predicted phases of these elements, in the same method. Most of those were relaxed by a learned potential and then loosely by DFT, which in a few left the potential's cell as it was.", "In our tests the cohesive energies of 22 transition metals missed by 0.4 eV per atom on average, and a compound carries its elements' errors in proportion.", "Without spin–orbit coupling, which lowers free atoms of Tl, Pb, Bi and Po, the cohesive energy is too high.", "The states at the Fermi level are averaged over about 0.1 eV.", "A label such as Pd1 counts that element's sites, in the structure's order.", "The formation energy is relative to fcc Pd (ferromagnetic in r²SCAN, unlike the real metal; the moments lower that metal by about 10 meV per Pd atom) and rhombohedral Bi."], "caution": "Some of these results are doubtful; see the notes after them.", "values": {"formation_energy_eV_per_atom": -0.217, "energy_above_hull_meV_per_atom": 57, "cohesive_energy_eV_per_atom": 3.64, "band_gap_eV": 0.0, "states_at_fermi_level_per_eV_per_atom": 0.52, "unenhanced_sommerfeld_coefficient_mJ_per_K2_per_mol_of_atoms": 1.23, "density_g_per_cm3": 12.45, "volume_Å3_per_atom": 19.33, "magnetic_order": "none", "formation_energy_with_spin_orbit_eV_per_atom": -0.149, "band_gap_with_spin_orbit_eV": 0.0, "states_at_fermi_level_with_spin_orbit_per_eV_per_atom": 0.56, "dimensions_of_bonding": 3, "is_polar": false, "nearest_neighbours_Å": {"Pd–Bi": 2.8, "Pd–Pd": 2.89}, "neighbours": {"Pd1": "5 Bi (1 at 2.80 and 4 at 2.99 Å) and 8 Pd at 2.91 to 3.34 Å", "Pd2": "6 Bi (4 at 2.81 to 2.84 and 2 at 3.20 Å) and 5 Pd (4 at 2.89 to 2.96 and 1 at 3.34 Å)", "Pd3": "4 Pd (2 at 2.89, 1 at 2.91 and 1 at 3.02 Å) and 6 Bi (3 at 2.93, 2 at 3.02 and 1 at 3.05 Å)", "Bi1": "9 Pd at 2.80 to 3.05 Å", "Bi2": "10 Pd at 2.84 to 3.20 Å"}, "shortest_distances_of_other_pairs_Å": {"Bi–Bi": 3.64}, "lowest_mixture_of_other_formulas": [{"formula": "Pd5Bi2", "space_group": "C2/m", "share_of_atoms": 0.583, "formation_energy_eV_per_atom": -0.256, "structure_is_from": "the Materials Project"}, {"formula": "PdBi", "space_group": "P6_3/mmc", "share_of_atoms": 0.417, "formation_energy_eV_per_atom": -0.298, "structure_is_from": "the Materials Project"}], "energy_above_that_mixture_meV_per_atom": 57}, "structure": {"cell": {"a": 9.444, "b": 7.028, "c": 9.317}, "sites": [["Pd", "4c", 0, 0.0158, 0.25], ["Pd", "8f", 0, 0.2977, 0.5384], ["Pd", "8g", 0.2223, 0.7293, 0.25], ["Bi", "4c", 0, 0.4144, 0.25], ["Bi", "8e", 0.199, 0, 0]], "relaxed_in": "r²SCAN", "before_relaxation": {"source": "a calculated one from the Alexandria database", "space_group": "Cmcm", "cell": {"a": 9.32, "b": 7.098, "c": 9.57}, "sites": [["Pd", "4c", 0, 0.0093, 0.25], ["Pd", "8f", 0, 0.3011, 0.5367], ["Pd", "8g", 0.2205, 0.7255, 0.25], ["Bi", "4c", 0, 0.411, 0.25], ["Bi", "8e", 0.2015, 0, 0]]}}, "notes_on_the_results": {"notes": ["Learned potentials relaxed some other structures of this formula and put them higher, and DFT didn't calculate them, so one may still be lower. The nearest is in space group P-6m2, and is estimated to lie about 35 meV per atom higher.", "The relaxed crystal is itself among the listed phases, one from Alexandria.", "No lower state came from starting with parallel spins."]}, "run_times": {"relaxation_and_ground_state": ["The learned potential PET-MAD, first guess at the structure, which DFT may not use (16 atoms): 16 s on 4 vCPUs (AMD EPYC).", "r²SCAN single point, 2 runs (16 atoms): 20 s (108 k-points, light settings) and 39 s (32 k-points, spin-polarised) on 4 vCPUs (Intel Xeon).", "r²SCAN single point, 3 runs (16 atoms): from 7 s (108 k-points, spin-polarised, light settings) to 28 s (294 k-points) on 16 vCPUs, summing to 44 s.", "r²SCAN relaxation (16 atoms, 144 k-points, 7 steps): 13 s on 16 vCPUs (AMD EPYC).", "r²SCAN single point with band energies (16 atoms, 144 k-points, bands at 178 k-points): 50 s on 16 vCPUs (Intel Xeon).", "r²SCAN single point with density of states (16 atoms, 64 k-points, 512-point k-mesh for the density of states): 13 s on 16 vCPUs (AMD EPYC).", "r²SCAN+SOC single point with density of states (16 atoms, 64 k-points, 512-point k-mesh for the density of states): 74 s on 16 vCPUs (Intel Xeon).", "Together these used 57 vCPU-minutes."]}}